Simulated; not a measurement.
{"formula": "Ti3NbNi12", "space_group": "P4/mmm", "property": "optical response and colour of a metal", "method": {"name": "r²SCAN", "program": "dft", "known_error": "In our tests on 21 metals, its reflectance near 633 nm missed the measured one by 4 percentage points in the median, but by 19 to 28 in copper, TiN and AuAl₂, and in an earlier test by 38 in VN."}, "notes": ["The spectrum is that of independent particles, without local fields or spin–orbit coupling. The free electrons' damping isn't calculated, but taken as 0.1 eV. The transitions between bands are smeared by 0.1 eV, and their lifetimes, which would smooth peaks and dips, are left out.", "A reflectance is a flat surface's at normal incidence, and the colour is that of its mirror reflection in daylight. They and ε are means over polarisations. The film is free-standing and has that mean ε, and the sunlight is AM1.5G. The sphere is far smaller than the wavelength, and a value for a range is a mean over photon energy. The dip is the lowest clear local minimum from 390 to 750 nm, and its place is only rough.", "The lowest plasmon is taken as the first energy at which ε₁ rises through zero with an ε₂ under 2, or under 5 if that zero is sharp. The strongest peak of energy loss can lie far higher. Over 8 eV ε₁ often grazes zero, so the plasmon can be many eV wide, and another zero could have counted. Its energy hasn't been tested against measurement."], "structure": {"cell": {"a": 3.592, "c": 14.371}, "sites": [["Ti", "1a", 0, 0, 0], ["Ti", "2g", 0, 0, 0.246], ["Nb", "1b", 0, 0, 0.5], ["Ni", "1c", 0.5, 0.5, 0], ["Ni", "1d", 0.5, 0.5, 0.5], ["Ni", "2h", 0.5, 0.5, 0.2481], ["Ni", "4i", 0, 0.5, 0.1236], ["Ni", "4i", 0, 0.5, 0.3718]], "relaxed_in": "r²SCAN", "starting_structure": "a calculated one from the Alexandria database"}, "values": {"unscreened_plasma_energy_of_free_electrons_eV": 2.61, "least_unscreened_plasma_energy_over_polarisations_eV": 1.99, "polarisation_of_plasmon_and_onset": "across c", "lowest_plasmon_eV": 13.38, "interband_onset_eV": null, "reflectance_percent": {"450 nm": 69, "550 nm": 63, "633 nm": 68, "650 nm": 67}, "permittivity_at_633_nm": {"ε1": 3.4, "ε2": 55}, "dip_in_reflectance": {"wavelength_nm": 550, "reflectance_percent": 63}, "interband_ε2": {"0.5 eV": 6.3, "0.75 eV": 8.4, "1 eV": 18, "1.25 eV": 43, "1.5 eV": 47, "2 eV": 51, "3 eV": 24, "5 eV": 7.0}, "colour_CIELAB": {"L*": 84, "a*": 2, "b*": -3, "C*": 4}, "sunlight_absorbed_by_an_opaque_piece_percent": 37, "daylight_through_a_10_nm_film_percent": 9, "width_of_hyperbolic_range_eV": 0.0, "absorption_of_a_small_sphere_in_water_um2_per_um3": {"400 to 700 nm": 6.9, "700 to 1350 nm": 1.6}, "mean_interband_ε2_from_800_to_2500_nm": 25}, "ground_state": {"method": "r²SCAN", "program": "dft", "energy_above_hull_meV_per_atom": 58, "magnetic_order": "none"}, "notes_on_the_results": {"notes": ["The free electrons' plasma energy is 2.61 eV (2.9 across c and 2.0 along c). The plasmon is given for light polarised across c, where the crystal conducts best. That polarisation's ε₁ first rises through zero at 0.49 eV, but with an ε₂ of 12 that is too damped to count as a plasmon. The lowest zero that is sharp, or has little loss, is the plasmon at 13.38 eV.", "Up to 8 eV, the mean ε₂ of the transitions between bands has local peaks of 59 at 1.8 eV and 4.2 at 7.3 eV. For light polarised across c, the ε₂ of the transitions between bands is already over 1 at 0.3 eV, the lowest energy that is looked at, so no onset is given. A clear window, in which it stays under 1 just above the plasmon, is looked for only where the plasmon lies under 5 eV.", "The absorption of a small sphere of it in water has no strong, clear peak between 0.5 and 5 eV, but rises to 67 μm² per μm³ by 5 eV. The sphere's plasmon needs ε₁ near −3.5 and a small ε₂.", "From 2.00 eV to 2.16 eV, ε₁ is negative for one polarisation and positive for another. But to count as hyperbolic it has to be larger in size than ε₂ in both, and no such range is 0.05 eV wide. Within that stretch it comes nearest at 2.12 eV, where ε is −1.4 + 42i across c and 1.2 + 42i along c."]}, "run_times": {"this_property": ["r²SCAN single point with independent-particle optics (16 atoms, 324 k-points, 162-point k-mesh for the optics, 276 bands, k·p interpolation between the k-points): 8.5 min on 4 vCPUs (Intel Xeon)."]}}